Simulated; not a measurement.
{"formula": "AgTcO4", "space_group": "I4_1/a", "property": "dielectric response", "method": {"name": "r²SCAN perturbation theory, at 0 K", "program": "dft", "known_error": "In our tests against measurements, in r²SCAN, electronic permittivities over 5, in transition metals' compounds, were typically 16% too high (12 crystals), and static ones under 20 in those compounds were 13% off (10, mostly measured at room temperature)."}, "notes": ["The indices and the reflectance, at normal incidence, hold well below the gap and above the vibrations, and the polarisability is by Clausius and Mossotti's relation. A single permittivity is a mean over directions, and the single index and the reflectance follow from the mean electronic permittivity. The principal indices are listed lowest first, and the birefringence is their spread.", "Tensors have x along a and y in the plane of a and b, and a Born tensor is that of the atom at its site's listed position, with a row for each direction of the field.", "The listed frequencies are harmonic, at Γ and transverse, with each degenerate set given once. Stability away from Γ wasn't calculated.", "The remaining notes are on the crystal's structure and ground state.", "r²SCAN puts Cu's and Ag's filled d levels too high, so such a compound's gap is typically 0.8 to 1.5 eV too narrow, and can close."], "caution": "Some of these results are doubtful; see the notes after them.", "structure": {"origin_choice": 2, "cell": {"a": 5.292, "c": 11.596}, "sites": [["Ag", "4a", 0, 0.25, 0.125], ["Tc", "4b", 0, 0.25, 0.625], ["O", "16f", 0.1358, 0.0168, 0.7085]], "relaxed_in": "r²SCAN", "starting_structure": "a measured one from the Crystallography Open Database"}, "values": {"static_permittivity": 8.98, "electronic_permittivity": 5.11, "ionic_permittivity": 3.88, "refractive_index": 2.26, "principal_refractive_indices": [2.228, 2.276, 2.276], "birefringence": 0.047, "reflectance_below_the_gap": 0.149, "electronic_polarisability_Å3_per_formula_unit": 11.2, "static_permittivity_tensor": [[9.46, 0, 0], [0, 9.46, 0], [0, 0, 8.03]], "electronic_permittivity_tensor": [[5.18, 0, 0], [0, 5.18, 0], [0, 0, 4.97]], "born_charges_e": [{"site": "Ag", "mean": 1.36, "tensor": [[1.4, -0.1, 0], [0.1, 1.4, 0], [0, 0, 1.28]]}, {"site": "Tc", "mean": 4.14, "tensor": [[4.02, 0.1, 0], [-0.1, 4.02, 0], [0, 0, 4.39]]}, {"site": "O", "mean": -1.38, "tensor": [[-1.05, 0.69, -0.7], [0.7, -1.66, 0.82], [-0.62, 0.81, -1.42]]}], "infrared_active_frequencies_cm-1": [86, 95, 110, 276, 307, 383, 842, 861], "permittivity_that_each_adds": [2.12, 0.57, 0.11, 0.2, 0.16, 0.0, 0.25, 0.46], "other_optical_frequencies_cm-1": [69, 72, 114, 119, 158, 196, 220, 305, 315, 360, 371, 381, 853, 891, 894, 896], "highest_polar_longitudinal_frequency_cm-1": 918}, "ground_state": {"method": "r²SCAN", "program": "dft", "energy_above_hull_meV_per_atom": 0, "magnetic_order": "none"}, "notes_on_the_results": {"notes": ["The k-mesh may be coarse for the vibrations. It wasn't refined further, since a small error in their forces would change the static permittivity by under 4%.", "Of the 3.88 that the ions add to the mean permittivity, 2.12 comes from the vibration at 86 cm⁻¹ (kinetic energy 52% Ag, 29% O and 19% Tc), 0.57 from that at 95 cm⁻¹ (60% Ag, 25% Tc and 15% O) and 0.46 from that at 861 cm⁻¹ (79% O and 21% Tc). The polar vibrations' mean frequency, weighted by what each adds and taken over inverse squares, is 103 cm⁻¹.", "The lowest optical vibration's kinetic energy is 96% Ag, and the highest one's 79% O and 21% Tc.", "The structure's symmetry forbids piezoelectricity."]}, "run_times": {"this_property": ["r²SCAN DFPT Γ-point phonons, permittivity and Born charges with their ground state (12 atoms, 5×5×5 k-mesh, further k-points of its own for the field's response): 40 s on 16 vCPUs (Intel Xeon)."]}}